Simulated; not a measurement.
{"formula": "K2HgBr2Cl2", "space_group": "Pbam", "property": "relaxed structure and formation energy", "method": {"name": "r²SCAN+rVV10", "program": "dft"}, "notes": ["A learned potential took the relaxation's first steps, and DFT finished it. No distortion of lower symmetry was looked for, except any that an order of spins or orbitals brings, so the crystal may be unstable against one.", "The values with spin–orbit coupling rest on a further run, with no atom moved. All the others leave it out.", "The hull is built from a list of measured and predicted phases of these elements, in the same method. Most of those were relaxed by a learned potential and then loosely by DFT, which in a few left the potential's cell as it was.", "The formation energy is relative to bcc K, solid Hg, solid Br₂ and Cl₂ molecules.", "Our list of phases has no other structure of this formula, so none was compared.", "The gap of a halide in r²SCAN+rVV10 is typically 25 to 35% too narrow, by our tests."], "structure": {"cell": {"a": 7.89, "b": 12.45, "c": 4.296}, "sites": [["K", "4g", 0.0985, 0.3119, 0], ["Hg", "2b", 0, 0, 0.5], ["Br", "4g", 0.2346, 0.055, 0], ["Cl", "4h", 0.1165, 0.8069, 0.5]], "relaxed_in": "r²SCAN+rVV10", "before_relaxation": {"source": "a calculated one, made by putting other elements into a structure from the Materials Project or the Crystallography Open Database and relaxing it with the learned potential PET-OMat", "space_group": "Pbam", "cell": {"a": 8.074, "b": 12.793, "c": 4.475}, "sites": [["K", "4g", 0.0994, 0.3091, 0], ["Hg", "2b", 0, 0, 0.5], ["Br", "4g", 0.2306, 0.0524, 0], ["Cl", "4h", 0.1152, 0.8094, 0.5]]}}, "values": {"formation_energy_eV_per_atom": -1.541, "energy_above_hull_meV_per_atom": 2, "cohesive_energy_eV_per_atom": 2.71, "band_gap_eV": 2.56, "gap_is_direct": true, "least_direct_gap_eV": 2.56, "density_g_per_cm3": 4.01, "volume_Å3_per_atom": 30.15, "magnetic_order": "none", "formation_energy_with_spin_orbit_eV_per_atom": -1.536, "band_gap_with_spin_orbit_eV": 2.5, "least_direct_gap_with_spin_orbit_eV": 2.5, "dimensions_of_bonding": 3, "is_polar": false, "nearest_neighbours_Å": {"Hg–Cl": 2.57, "Hg–Br": 2.92, "K–Cl": 3.11}, "neighbours": {"K": "4 Cl at 3.11 Å and 3 Br (1 at 3.30, 1 at 3.31 and 1 at 3.37 Å)", "Hg": "2 Cl at 2.57 Å (180° apart) and 4 Br at 2.92 Å [HgCl₂Br₄ octahedron, angles 85 to 95°]", "Br": "2 Hg at 2.92 Å (95° apart) and 3 K (1 at 3.30, 1 at 3.31 and 1 at 3.37 Å)", "Cl": "1 Hg at 2.57 Å and 4 K at 3.11 Å"}, "lowest_mixture_of_other_formulas": [{"formula": "K4HgCl6", "space_group": "R-3c", "share_of_atoms": 0.524, "formation_energy_eV_per_atom": -1.914, "structure_is_by_analogy": true}, {"formula": "KHgBr3", "space_group": "Pnma", "share_of_atoms": 0.476, "formation_energy_eV_per_atom": -1.136, "structure_is_by_analogy": true}], "energy_above_that_mixture_meV_per_atom": 2}, "notes_on_the_results": {"notes": ["Through its 4 Br and 2 Cl, Hg shares edges with 2 Hg. That count leaves out K.", "No moments survive from a start with parallel spins.", "The band gap is direct, at Γ."], "on_the_method": {"known_error": "On compounds with a large volume per atom in our tests, it missed measured formation enthalpies by 0.06 eV per atom and volumes by 1.7% on average. Its competing phases and elements may have used any of our builds. Put on one zero, their energies agreed within 0.13 meV per atom in nine of ten, but about one magnetic run in fifty ended in another state."}}, "run_times": {"relaxation_and_ground_state": ["The learned potential PET-MAD, first guess at the structure, which DFT may not use (14 atoms): 10 s on 4 vCPUs (Intel Xeon).", "r²SCAN+rVV10 single point, 2 runs (14 atoms): 9 s (16 k-points) and 17 s (30 k-points, spin-polarised) on 4 vCPUs (Intel Xeon).", "r²SCAN+rVV10 single point (14 atoms, 135 k-points): 8 s on 16 vCPUs (AMD EPYC).", "r²SCAN+rVV10 relaxation (14 atoms, 30 k-points, 6 steps): 12 s on 16 vCPUs (Intel Xeon).", "r²SCAN+rVV10 single point with band energies (14 atoms, 30 k-points, bands at 48 k-points): 7 s on 16 vCPUs (Intel Xeon).", "r²SCAN+rVV10 single point with band energies (14 atoms, 30 k-points, bands at 16 k-points): 30 s on 4 vCPUs (Intel Xeon).", "r²SCAN+rVV10+SOC single point with band energies (14 atoms, 16 k-points, bands at 9 k-points): 14 s on 16 vCPUs (Intel Xeon).", "Together these used 15 vCPU-minutes."]}}